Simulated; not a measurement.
{"formula": "Rb3K4LiCl8", "space_group": "C2/m", "property": "effective masses", "method": {"name": "r²SCAN+rVV10 without spin–orbit coupling or phonons, as the bare bands' conductivity masses, averaged over each edge's carriers at 300 K", "program": "The DFT code and BoltzTraP2 26.3.1", "known_error": "We have no test on bands as narrow as its holes', whose masses depend strongly on the functional, and whose real carriers often hop as small polarons, while in our tests the electrons' masses of 12 semiconductors were 8% off HSE06's."}, "notes": ["A carrier's mass is the harmonic mean over directions.", "The distance to the next band is the least at one k-point, among the states within 0.1 eV of the edge.", "The calculated cell is nearly 4 copies of a smaller one. That folds the bands, so the next band can be the same one, brought from another wavevector.", "The remaining notes are on the crystal's structure and ground state.", "The gap of a halide in r²SCAN+rVV10 is typically 25 to 35% too narrow, by our tests."], "values": {"electron_mass_mₑ": 0.47, "electron_density_of_states_mass_mₑ": 0.46, "effective_density_of_conduction_states_at_300_K_per_cm3": 7.9e+18, "distance_to_the_next_conduction_band_eV": 1.09, "hole_mass_mₑ": 4.2, "hole_masses_by_direction_mₑ": {"along c": 3.6, "along b": 3.8, "normal to the bc plane": 5.6}, "hole_density_of_states_mass_mₑ": 6.2, "effective_density_of_valence_states_at_300_K_per_cm3": 3.9e+20, "distance_to_the_next_valence_band_eV": 0.0}, "structure": {"cell": {"a": 15.365, "b": 8.869, "c": 8.802, "beta": 124.89}, "sites": [["Rb", "2a", 0, 0, 0], ["Rb", "4e", 0.25, 0.25, 0], ["K", "2c", 0, 0, 0.5], ["K", "2d", 0, 0.5, 0.5], ["K", "4f", 0.25, 0.25, 0.5], ["Li", "2b", 0, 0.5, 0], ["Cl", "4i", 0.2475, 0, 0.7382], ["Cl", "4i", 0.255, 0, 0.2649], ["Cl", "8j", 0.0043, 0.2782, 0.2344]], "relaxed_in": "r²SCAN+rVV10", "starting_structure": "a calculated one from the Alexandria database"}, "ground_state": {"method": "r²SCAN+rVV10", "program": "dft", "energy_above_hull_meV_per_atom": 57, "magnetic_order": "none"}, "run_times": {"this_property": ["r²SCAN+rVV10 single point with band energies, 5 runs (16 atoms, 24 k-points): from 9 s (bands at 37 k-points) to 46 s (bands at 320 k-points) on 16 vCPUs (Intel Xeon), summing to 2.2 min.", "BoltzTraP2, band interpolation and Boltzmann transport (16 atoms, 18 bands, 476 irreducible k-points): 8 s on 4 vCPUs (Intel Xeon).", "Together these used 35 vCPU-minutes."]}}